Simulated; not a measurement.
{"formula": "Bi6SeO12", "space_group": "R-3", "property": "effective masses", "method": {"name": "r²SCAN without spin–orbit coupling or phonons, as the bare bands' conductivity masses, averaged over each edge's carriers at 300 K", "program": "The DFT code and BoltzTraP2 26.3.1", "known_error": "Without spin–orbit coupling, masses in compounds of Tl, Pb, Bi, Po or At can be far off, and in our tests on two lead chalcogenides were about four times the measured ones or more."}, "notes": ["A carrier's mass is the harmonic mean over directions.", "The distance to the next band is the least at one k-point, among the states within 0.1 eV of the edge.", "Spin–orbit coupling on its heavy atoms can change the masses markedly.", "Coordinates of k are in the reciprocal axes of the conventional cell.", "The remaining notes are on the crystal's structure and ground state.", "With spin–orbit coupling a gap in r²SCAN is usually too narrow, so it needn't be nearer the real one than the gap without."], "values": {"electron_mass_mₑ": 1.2, "electron_masses_by_direction_mₑ": {"in the ab plane": 3.9, "along c": 0.51}, "electron_density_of_states_mass_mₑ": 2.4, "effective_density_of_conduction_states_at_300_K_per_cm3": 9.5e+19, "conduction_bottom_at": "zone-boundary point k = (0, 1, 0.5)", "distance_to_the_next_conduction_band_eV": 1.24, "hole_mass_mₑ": 1.5, "hole_masses_by_direction_mₑ": {"in the ab plane": 1.6, "along c": 1.2}, "hole_density_of_states_mass_mₑ": 4.3, "effective_density_of_valence_states_at_300_K_per_cm3": 2.2e+20, "valence_top_at": "near k = (0.86, −0.06, 0.05)", "distance_to_the_next_valence_band_eV": 0.0}, "structure": {"cell": {"a": 10.412, "c": 9.186}, "sites": [["Bi", "18f", 0.0471, 0.2372, 0.6597], ["Se", "3a", 0, 0, 0], ["O", "18f", 0.0363, 0.161, 0.8894], ["O", "18f", 0.0399, 0.203, 0.3922]], "relaxed_in": "r²SCAN", "starting_structure": "a calculated one from the Alexandria database"}, "ground_state": {"method": "r²SCAN", "program": "dft", "energy_above_hull_meV_per_atom": 103, "magnetic_order": "none"}, "notes_on_the_results": {"notes": ["The remaining notes are on the crystal's structure and ground state.", "Without spin–orbit coupling, a wide gap in r²SCAN of an oxide of Bi is typically within about 10% of the measured edge of absorption."]}, "run_times": {"this_property": ["r²SCAN single point with band energies, 6 runs (19 atoms, 54 k-points): from 6 s (bands at 34 k-points) to 24 s (bands at 320 k-points) on 16 vCPUs (AMD EPYC), summing to 1.8 min.", "r²SCAN single point with band energies (19 atoms, 54 k-points, bands at 1 k-point): 8 s on 4 vCPUs (AMD EPYC).", "BoltzTraP2, band interpolation and Boltzmann transport (19 atoms, 5 bands, 736 irreducible k-points): 18 s on 4 vCPUs (Intel Xeon).", "Together these used 30 vCPU-minutes."]}}